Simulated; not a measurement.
{"fragment": "CH3C", "formula": "C2H3", "face": "W(110)", "about": "Part of a network of reactions for the thermal atomic layer deposition of W on itself. The slab was cut from the crystal at rev-vdW-DF2's lattice (a = 3.172 Å), and is 6.7 Å thick, with its lowest 50% of atoms held. In rev-vdW-DF2's tests of this slab with Cl, CO and an adatom, a finer k-mesh than the energies' moved an energy of adsorption by up to 0.04 eV (2.1%), a wider cell (where the site was the same) by 0.010 eV (0.5%), and more held layers by 0.02 eV (0.8%), where the percentages are of those energies' mean size.", "method": "Plane-wave PAW DFT. rev-vdW-DF2 made the structures and vibrations, from starts that learned potentials proposed, and r²SCAN+rVV10, optB88-vdW and RPBE are single points on those structures. optB88-vdW is close kin to rev-vdW-DF2, so their agreement shows little, and RPBE has no dispersion, so it binds large fragments too weakly. A star marks what is adsorbed. Each fragment is alone in its cell on a clean face, where a film that grows is crowded and rough. Energies are electronic, with no zero-point energy unless they say so. The slab is W64, with its lowest 32 atoms held, in a cell of 1.14 nm² by 22.5 Å, with a dipole correction. Its k-mesh is 3×3 for structures and 3×3 for energies, which are extrapolated from a Gaussian smearing of 0.2 eV. Each energy had a search for lower electronic states. rev-vdW-DF2's also tested for a magnet, and the other methods have spin only where it found one. Free molecules and solids were relaxed in rev-vdW-DF2 too, in cells and meshes of their own, and each method has one cutoff for them and the slab. Atoms count as bonded within 1.22 times the sum of their covalent radii plus 0.1 Å, and hollows of different stacking aren't told apart. Wavenumbers are with the slab held still, so by the reduced mass the stretch of a bond to one of its atoms is too low, by up to about half where that atom is much the lighter.", "search": "The learned potential PET-MAD relaxed 40 starts, which were made by docking it at random sites. It then tried 16 changes to the lowest. Another learned potential relaxed 96 more starts. DFT relaxed 1 of the proposed structures.", "known_errors": ["Against 9 binding energies of H, O and small molecules on Ru, Rh and Ir, derived from measurements, the mean absolute error was 0.33 eV (29% of the mean size) in rev-vdW-DF2, 0.49 (43%) in r²SCAN+rVV10, 0.33 (29%) in optB88-vdW and 0.29 (25%) in RPBE. In rev-vdW-DF2, all of them were too strong. RPBE's error is mostly that of NH₃ and two alkanes, which it binds too weakly or not at all. In rev-vdW-DF2, 7 differences between them of over 0.2 eV (0.61 on average) were 25% off, and 100% had the right sign. So rev-vdW-DF2 missed our pass mark (0.2 eV and 25%, with differences under 50% off and 85% right in sign). Trends between faces are barely tested. No measured case had a halogen, a precursor or a large ligand, or was on Mo or a compound.", "A random 75 early fragments were searched again, about three times as hard and from another seed. In rev-vdW-DF2 that found a state over 0.1 eV lower (3% of a mean formation energy) in 6 of them, by at most 0.8 eV. The larger ones among them had had about 50 to 65 starts on PET-MAD, where later ones have 112."], "first_starts_that_became_something_else_on_PET-MAD": {"CHC* + 2 H*": 1}, "formation_energy_eV": {"reaction": "2 CH4(g) → CH3C* + 2.5 H2(g)", "rev-vdW-DF2": 0.43, "r²SCAN+rVV10": 0.41, "optB88-vdW": 0.48, "RPBE": 1.04, "range": "0.63 eV, 107% of their mean size (0.07 eV without RPBE)", "signs": "agree"}, "in_rev-vdW-DF2": {"bonded": "C to 4 W", "bonds_to_the_slab_Å": {"C1–W(s)": [2.09, 2.09, 2.52, 2.53]}, "own_bonds_Å": {"C1–C2": 1.52, "C2–H3": 1.1, "C2–H4": 1.1, "C2–H5": 1.1}, "bader_charge_e": -0.93, "bader_charges_e": {"C1": -1.0, "C2": 0.03, "H3": 0.01, "H4": 0.01, "H5": 0.01}, "work_function_eV": {"clean": 5.02, "with_it": 4.79}, "d_band_centre_of_the_bonded_atoms_when_clean_eV": 0.0, "largest_move_of_a_slab_atom_Å": 0.07, "wavenumbers_cm-1": "52 109 131 268 376 476 964 988 1038 1339 1411 1415 2906 2970 2972", "structure_Å": "C1 0.00 0.00 1.31; C2 -0.04 -0.04 2.83; H3 -0.55 0.85 3.23; H4 -0.57 -0.93 3.20; H5 0.98 -0.06 3.25; W(s) -0.95 -1.35 0.02; W(s) -1.79 1.26 0.05; W(s) 1.79 -1.27 0.05; W(s) 0.95 1.34 0.02"}, "run_times": ["a search for a fragment's poses with the learned potential PET-MAD (69 atoms): 272 s on 16 vCPUs (Intel Xeon).", "relaxations with a learned potential, and not DFT (69 atoms): 7 s on one shared H100.", "rev-vdW-DF2 relaxation of a slab, 2 runs (64 to 69 atoms): 78 to 214 s each on 16 vCPUs (AMD EPYC, Intel Xeon).", "rev-vdW-DF2 single point on a slab, with a search for lower electronic states, 3 runs (64 to 69 atoms): 35 to 337 s each on 16 vCPUs (AMD EPYC).", "r²SCAN+rVV10 single point on a slab, with a search for lower electronic states, 2 runs (64 to 69 atoms): 126 to 196 s each on 16 vCPUs (AMD EPYC, Intel Xeon).", "optB88-vdW single point on a slab, with a search for lower electronic states, 2 runs (64 to 69 atoms): 75 to 131 s each on 16 vCPUs (AMD EPYC, Intel Xeon).", "RPBE single point on a slab, with a search for lower electronic states, 2 runs (64 to 69 atoms): 36 to 194 s each on 16 vCPUs (AMD EPYC, Intel Xeon).", "rev-vdW-DF2 force constants of an adsorbate by finite differences in the DFT code (69 atoms): 1,554 s on 16 vCPUs (Intel Xeon)."]}